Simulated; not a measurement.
{"film": "CuAl2", "face": "θ-CuAl₂(001)", "precursor": "Cu(hfac)2", "co_reactants": ["Al(C2H5)3"], "abbreviations": {"Hhfac": "hexafluoroacetylacetone (enol), C5H2O2F6", "hfac": "hexafluoroacetylacetonate, C5HO2F6"}, "about": "A calculated cycle of thermal atomic layer deposition (ALD), in growth on one face of the film itself, so it says nothing of nucleation on another material. Its values are calculated, and use a measurement only where they say so. The precursor and the process may never have been tried, and volatility wasn't calculated. * marks an adsorbed species, (g) a gas and (s) a solid. Formulas show which atoms are joined, and no multiple bonds.", "caveat": "In rev-vdW-DF2's tests of this slab with Cl, CO and an adatom, a finer k-mesh than the energies' moved an energy of adsorption by up to 0.07 eV (5.8%), a wider cell (where the site was the same) by 0.02 eV (1.8%), and more held layers by 0.10 eV (8.0%), where the percentages are of those energies' mean size. The film is taken to be this form of the crystal, though it may grow in another, or be amorphous.", "series": ["Thermal ALD on θ-CuAl₂(001) with Al(C2H5)3, in which the metal's precursor changes", "Thermal ALD on θ-CuAl₂(001) from Cu(hfac)2, in which the co-reactant changes", "Thermal ALD from Cu(hfac)2 and Al(C2H5)3, in which the film or its face changes"], "conditions": "Cu(hfac)2 at 10 Pa for 2 s, then Al(C2H5)3 at 100 Pa for 10 s, each followed by 5 s in vacuum. Single Al(C2H5)3 units are in equilibrium with larger molecules, which are taken to land as such units with no barrier.", "method": {"slab": "The slab was cut from the crystal at rev-vdW-DF2's lattice (a = 6.044, c = 4.870 Å), and is 7.1 Å thick, with its lowest 55% of atoms held and Al outermost. In rev-vdW-DF2 it had the lowest surface energy of 29 endings of 9 low-index faces that aren't polar, each in its smallest cell, at chemical potentials midway between those of the film's equilibria with its two neighbouring solids.", "dft": "Plane-wave PAW DFT in our DFT code. Each adsorbed fragment and each step was calculated alone on a slab about 11 to 14 Å wide. Learned potentials proposed poses and paths, and rev-vdW-DF2 gave the structures and the adsorbates' harmonic vibrations. r²SCAN+rVV10, optB88-vdW and RPBE are single points on those. optB88-vdW is close kin to rev-vdW-DF2, so their agreement shows little. RPBE has no dispersion, and can leave a molecule unbound on those structures, which acts as a false barrier to its landing, so its kinetics means little for bulky precursors.", "network": "The steps were listed by rule: the loss of each ligand, the scissions of small fragments, chosen transfers of H and of ligands, and the ways to volatile products. A step outside that list may be faster. A metal complex or silane that any of our cycles doses is taken only in the pose in which it lands, even where a step makes it on the face. Some have a form that is lower by 0.2 to about 2 eV, so such a step can be far too slow. A larger ligand breaks down only by the one or two routes that a rough search with the learned potential PET-MAD found easiest, and takes H in one order. That choice matters: for one Ru precursor, adding other cycles' carbon fragments cut the growth 7 to 600 times, and the precursor's own deposition thousands of times. The co-reactant by itself runs on all this cycle's steps, which depend on the precursor's ligands, so its own deposit, and whether growth counts as self-limited, can differ greatly between cycles on one face.", "rates": "Harmonic transition-state theory, on the adsorbates' own modes less a saddle's lowest, with those under 50 cm⁻¹ raised to that, and ideal gases with their full entropy. There's no tunnelling, and equivalent paths count once. Diffusion and a molecule's landing in its adsorbed state are assumed to have no barrier. An atom joins or leaves a solid, with no barrier, as a bare adatom. On a flat face a lone one usually lies well above the solid, so the last ligand may leave more easily at a real step or island. A metal atom can also do so with one of the face's O, as at a kink, and in a further run with one halogen. Either can give etching, which may or may not be real. Where DFT's layers of a compound film's own elements, or of Al or Zn, gather into islands, atoms also pass straight between those and the solids, which can speed etching as well as growth, though a step's values are a lone adatom's. Other atoms first have to leave theirs.", "simulation": "Our own mean-field rate equations, with 15 sites a nm² and nothing fitted to measurements, ran from the clean face for up to 100 cycles. Residues can go on building up for thousands, so even a growth that isn't marked as still changing may later fall, or stop. By-products never return, one with a metal, Si or B but no C or H leaves no faster than its vapour pressure in that functional allows (where it isn't also a reactant, and the calculated solids and 100 Pa of O2 can make it up; RPBE's is often many powers of ten above the others', and can give false etching), and the face keeps its structure. In a cycle, residues stay on top and block the face, and a solid that their chemical potentials favour is only noted. The precursor was also run by itself, on the steps that all its cycles on this face share, and once more with its metal's carbides, nitrides, oxides and phosphides free to grow and one atomic layer of the film within reach. Any carbon of its own can also become graphite, with no barrier, in a third such run, and in no other. In those three its own O, and its N except on a nitride, are crowded as its other fragments are. No other solid has a surface of its own, so the model can miss the growth of an oxide that ends a real window. The cycles ended sooner only where they repeated exactly, or were very slow to integrate. Any others are marked as still changing if their deposit varied by over 5% plus 0.005 atoms a nm² in the last 30, unless they swing. A swing's mean can depend on the time steps. The metal and each calculated compound of the film's two elements can grow, with no barrier to nucleation or to mixing, though a bare metal atom reaches a compound only through its pure solid, and one atomic layer of the earlier film can react in each cycle, or in the whole of a reactant's run by itself. Many windows rest on that depth. Bare foreign adatoms that are under 1e-20 a site name no solid, unless the face also holds islands of them, or bare carbon chains.", "crowding": "A fragment's binding weakens as in DFT's layers of it, or of one with the same two or more atoms other than H, and steeply beyond the densest, which a small cell can make too sharp for a large ligand. Any other, and NH3, is raised by the layer's spreading pressure times its van der Waals footprint, and if it's volatile by at most its binding. Any attraction in DFT's layers is left out, unless single atoms gather into islands. A gas with a calculated vapour pressure counts as volatile above 1e-4 Pa, a sharp switch that can itself start or stop the growth. Only this cycle's own layers lend their curves, so another cycle on this face may crowd the same fragment differently. A molecule that may lie on top of the layer takes almost no room, so one that evaporates slowly can pile up past a layer. A metal complex's saddle is raised as its reactants are, and any other by the mean of its two sides. There are no hydrogen bonds between unlike species, so NH3 and H2O are hindered too much. In 5678 of our rev-vdW-DF2 calculations of a fragment or a saddle in a layer of another, made after this rule was chosen, the mean rise was 0.52 eV, and 0.80 eV by this rule, whose mean error was 0.50 eV (77% of the rises' mean size). 40% of those layers were of O, CO, Cl or F, and 75% on pure metals. A full layer can jam, since a step's products need their whole size in it, which can give a false lack of growth. Growth can be very sensitive to those sizes: making one residue 7% smaller cut one cycle's a hundredfold, and giving fragments that differ only in H their own sizes, in place of one, moved some onsets by over 200 K, in several functionals alike. The model also assumes that H crowds only H, that bare metal atoms crowd only each other, that a co-reactant's own O, N, halogen, Si, B, Al or Zn species crowd only each other (but for O beside a halide or oxide precursor), and that all the rest crowd each other. In DFT's layers those groups do crowd each other. The assumption stands in for a real layer's defects and for reactions on top of it, so the groups' amounts can add up to more than a real face holds. One further run has a single group. Where a layer was calculated in two cells, and its lone fragment binds more strongly in the wider one than in the narrower, that gain is left out, as is any smaller repulsion."}, "checks_against_measurements": ["This model missed our pass mark against published processes (70% of each outcome right, and temperatures within 50 K, better than guessing their median and 75% in order). So did an earlier version, whose cases guided its changes. It ran at its own doses, on flat faces, and is fitted to no case, but wasn't built blind to any. Growth counted, self-limited or not, at any temperature that the paper tried, unless one foreign solid stayed favoured. The figures are rev-vdW-DF2's. Its new cases are too few for a pass. Of 6 processes that grew the metal, it grew it in 3, but all of those are just old cases with one more dose. In 6 that grew an oxide or a nitride, it grew no metal, but nothing else either. For 7 precursors, its temperatures of decomposition were a mean 219 K from the published ones (42% of the absolute temperature; +162 K with its sign), or 120 K (23%; +40 K) if their carbon can become graphite, against 85 K for guessing their median. Many of the published ones are only upper bounds, and one is disputed. On the old cases, which are no test of the changes, it grew the metal in 19 of the 24 that did (RPBE in 4, and rev-vdW-DF2 in 2 if every adsorbate crowds every other), and wrongly in 3 of the 11 that didn't. It was off by 78 K (16%; +58 K) in 18 lowest reported temperatures of growth, against 47 K for guessing, and by 267 K (50%; +255 K) in 8 of decomposition, or 126 K (24%; +37 K) with graphite, against 86 K. Temperatures outside 50 to 650 °C count as those ends, and without graphite 9 of the 15 precursors didn't decompose below 650 °C. Most of the processes that grew the metal burn the ligands of Ru, Rh or Ir, and none confirms the model's growth from a chloride, or of a silicide or an aluminide.", "Against the tabulated enthalpies of 26 whole reactions of 12 precursors (halides, carbonyls and RuO₄), for each molecule of precursor, the mean absolute error was 1.57 eV (47% of the mean size) in rev-vdW-DF2, 1.59 (47%) in r²SCAN+rVV10, 1.94 (57%) in optB88-vdW and 1.76 (52%) in RPBE. Every one was too far uphill in every method, so the methods' spread doesn't show this error. VASP repeated three of them in all but RPBE, and was a further 0.05 to 0.36 eV uphill (2% to 13% of the error). In rev-vdW-DF2, 93 differences between them of over 0.3 eV (5.1 on average) were 15% off, and 95% had the right sign. So rev-vdW-DF2 missed our pass mark (0.5 eV and 15%). For 3 that burn two precursors' ligands, the mean absolute error was 5.53 eV (8.9% of the mean size) in rev-vdW-DF2, 4.46 (7.1%) in r²SCAN+rVV10, 5.67 (9.1%) in optB88-vdW and 4.88 (7.8%) in RPBE. So rev-vdW-DF2 missed our pass mark (the same).", "Against 15 barriers of small molecules on Ru, Rh, Ir and NiAl, derived from measurements (three are those of functionals that match molecular beams, one of them RPBE), the mean absolute error was 0.41 eV (46% of the mean size) in rev-vdW-DF2, 0.50 (55%) in r²SCAN+rVV10, 0.35 (39%) in optB88-vdW and 0.16 (18%) in RPBE. On average rev-vdW-DF2 put the 7 from the gas 0.56 eV (77%) too low, the 5 splittings on the surface 0.29 eV (31%) too low and the 3 recombinations 0.28 eV (22%) too high. In rev-vdW-DF2, 29 differences between them of over 0.2 eV (0.87 on average) were 58% off, and 86% had the right sign. So rev-vdW-DF2 missed our pass mark (0.2 eV and 25%, with differences under 50% off and 85% right in sign). RPBE met it. Trends between faces are barely tested. No measured case had a halogen, a precursor or a large ligand, or was on Mo or a silicide.", "Against 9 binding energies of H, O and small molecules on Ru, Rh and Ir, derived from measurements, the mean absolute error was 0.33 eV (29% of the mean size) in rev-vdW-DF2, 0.49 (43%) in r²SCAN+rVV10, 0.33 (29%) in optB88-vdW and 0.29 (25%) in RPBE. In rev-vdW-DF2, all of them were too strong. RPBE's error is mostly that of NH₃ and two alkanes, which it binds too weakly or not at all. In rev-vdW-DF2, 7 differences between them of over 0.2 eV (0.61 on average) were 25% off, and 100% had the right sign. So rev-vdW-DF2 missed our pass mark (0.2 eV and 25%, with differences under 50% off and 85% right in sign). Trends between faces are barely tested. No measured case had a halogen, a precursor or a large ligand, or was on Mo or a compound."], "this_network": {"fragments": 79, "steps": {"with a saddle": 105, "with no saddle on their lowest proposed path": 1, "with an estimated top": 1, "dropped, since a fragment of theirs falls apart by itself": 2}, "layers": 15}, "how_steps_are_given": "Each functional's list is the reaction energy and the barrier (electronic, in eV), and log10 of the rate constant per second at 200, 300 and 400 °C. All are for the bare face, and count from reactants that lie apart, so crowding changes them. A rate is the constant times each reactant's coverage, and a landing's is for one site at its dose's pressure. The bonds and the prefactor are rev-vdW-DF2's, and the prefactor goes with the electronic barrier at 300 °C. The lists of fastest steps rank only scissions, chosen transfers and desorption, and not additions or most other reverse steps, which may be faster.", "cycle": {"simulation": "rev-vdW-DF2's at 400 °C", "outcome": "no growth of CuAl2, with solid C favoured; the co-reactant by itself, from the clean face, goes on depositing its own metal", "route": "A closed route for one unit of film, which doesn't run at any useful rate. It's pieced together from the commonest steps in any of that simulation's cycles, with a preference for taking up a co-reactant and for ordinary by-products.", "net": {"reaction": "Cu(hfac)2(g) + 2 Al(C2H5)3(g) → CuAl2(s) + 3/2 CF3CHCHC(CF3)O(g) + 6 C2H4(g) + 5/2 CO(g) + H2(g) + 3 HF(g)", "electronic energy, and free energy at 200, 300 and 400 °C with each gas at 1 bar, in eV": {"rev-vdW-DF2": [5.55, -3.04, -4.66, -6.26], "r²SCAN+rVV10": [6.78, -1.81, -3.43, -5.02], "optB88-vdW": [5.7, -2.89, -4.51, -6.1], "RPBE": [3.71, -4.89, -6.5, -8.1]}, "agreement": "The functionals agree on the sign at 300 °C, where they differ by up to 3.07 eV, or 64% of its mean size.", "by_other_methods": {"about": "Enthalpy at 298 K, partly from measurement. The gases and the solid's free atoms are in each method, in Gaussians, with rev-vdW-DF2's vibrations. The atoms condense by their elements' measured enthalpies of sublimation (CRC Handbook, 2000), and a compound forms from its elements in rev-vdW-DF2. It has no spin–orbit coupling, whose lowering of a heavy atom would put deposition further downhill. No rate or simulation uses it. Against the tabulated enthalpies of 12 reductions of gaseous halides and oxides by H₂, the mean absolute error was 0.46 eV (20% of the mean size) in ωB97M-V, 0.55 (23%) in ωB97M(2) and 0.35 (15%) in CCSD(T). So ωB97M-V missed our pass mark (0.5 eV and 15%). On the 26 reactions by which the slabs' methods were checked, the mean absolute error was 0.72 eV (21% of the mean size) in ωB97M-V, 0.85 (25%) in ωB97M(2) and 0.32 (9.4%) in CCSD(T). On the 3 that burn ligands, the mean absolute error was 1.68 eV (2.7% of the mean size) in ωB97M-V, 1.68 (2.7%) in ωB97M(2) and 0.32 (2.1%) in CCSD(T) (on the 1 that gave a value). No scored case had Rh or Ir.", "enthalpy_at_25_°C_eV": {"ωB97M-V": 4.44, "ωB97M(2)": 4.06}}}, "doses": [{"dose": "Cu(hfac)2", "sum": "2/7 CuAl2(s) + Cu(hfac)2(g) + CCCHCC* → 1/7 Cu9Al4(s) + 3/2 CF3CHCHC(CF3)O(g) + 3/2 CCCCC* + 3 F* + 5/2 O*", "steps": [{"step": "Cu(hfac)2(g) → Cu(hfac)2*", "rev-vdW-DF2": [-6.16, 0.0, 3.6, 3.5, 3.5], "r²SCAN+rVV10": [-6.5, 0.0, 3.6, 3.5, 3.5], "optB88-vdW": [-6.59, 0.0, 3.6, 3.5, 3.5], "RPBE": [-3.28, 0.0, 3.6, 3.5, 3.5]}, {"step": "Cu(hfac)2* → Cu(hfac)* + hfac*, with no saddle by assumption", "note": "Many starts of Cu(hfac)2* fell apart as they relaxed on the learned potential PET-MAD, so the simulation lets it split and rejoin with no saddle, beside any path that has one. DFT didn't test that.", "reaction_energy_eV": {"rev-vdW-DF2": -1.25, "r²SCAN+rVV10": -0.97, "optB88-vdW": -1.3, "RPBE": -1.08}}, {"step": "Cu(hfac)* → Cu* + hfac*", "rev-vdW-DF2": [-0.27, 0.31, 8.9, 9.4, 9.8], "r²SCAN+rVV10": [-0.16, 0.53, 6.6, 7.5, 8.2], "optB88-vdW": [-0.4, 0.19, 10.2, 10.5, 10.7], "RPBE": [-0.18, 8.4, 9.0, 9.4], "bonds_at_the_saddle": "Cu–F 2.71 Å", "log10_prefactor": 12.2}, {"step": "hfac* → CF3CCHC(CF3)O* + O*", "times": "2", "rev-vdW-DF2": [-1.23, 0.22, 10.9, 11.3, 11.6], "r²SCAN+rVV10": [-1.44, 0.23, 10.7, 11.1, 11.5], "optB88-vdW": [-1.3, 0.18, 11.3, 11.6, 11.9], "RPBE": [-1.35, 0.21, 11.0, 11.4, 11.6], "bonds_at_the_saddle": "C–O 1.89 Å", "log10_prefactor": 13.2}, {"step": "CF3CCHC(CF3)O* → CF3CCHC(CF2)O* + F*", "times": "1/2", "rev-vdW-DF2": [-1.98, 0.35, 9.9, 10.5, 10.9], "r²SCAN+rVV10": [-1.88, 0.46, 8.7, 9.5, 10.1], "optB88-vdW": [-2.04, 0.4, 9.4, 10.1, 10.6], "RPBE": [-1.84, 0.37, 9.7, 10.3, 10.8], "bonds_at_the_saddle": "C–F 1.59 Å", "log10_prefactor": 13.6}, {"step": "CF3CCHC(CF2)O* → CF2CCHC(CF2)O* + F*", "times": "1/2", "rev-vdW-DF2": [-1.28, 0.3, 9.0, 9.6, 10.0], "r²SCAN+rVV10": [-1.03, 0.32, 8.8, 9.4, 9.9], "optB88-vdW": [-1.44, 0.28, 9.3, 9.8, 10.2], "RPBE": [-1.37, 0.33, 8.8, 9.4, 9.8], "bonds_at_the_saddle": "C–F 1.58 Å", "log10_prefactor": 12.3}, {"step": "CF2CCHC(CF2)O* → CFCCHC(CF2)O* + F*", "times": "1/2", "rev-vdW-DF2": [-1.93, 0.13, 11.1, 11.4, 11.5], "r²SCAN+rVV10": [-2.09, 0.16, 10.9, 11.1, 11.3], "optB88-vdW": [-2.04, 0.12, 11.2, 11.4, 11.6], "RPBE": [-1.94, 0.17, 10.7, 11.0, 11.3], "bonds_at_the_saddle": "C–F 1.56 Å", "log10_prefactor": 12.5}, {"step": "CFCCHC(CF2)O* → CF2CCHCCF* + O*", "times": "1/2", "rev-vdW-DF2": [-1.12, 1.16, 2.0, 4.1, 5.6], "r²SCAN+rVV10": [-1.19, 1.08, 2.9, 4.8, 6.2], "optB88-vdW": [-1.22, 1.09, 2.9, 4.8, 6.2], "RPBE": [-1.14, 1.11, 2.6, 4.6, 6.0], "bonds_at_the_saddle": "O–C 1.96 Å", "log10_prefactor": 14.4}, {"step": "CF2CCHCCF* → CCCHCCF2* + F*", "times": "1/2", "rev-vdW-DF2": [-1.98, 0.06, 11.7, 11.8, 11.9], "r²SCAN+rVV10": [-2.16, 0.0, 12.8, 12.7, 12.6], "optB88-vdW": [-2.02, 0.09, 11.4, 11.6, 11.7], "RPBE": [-1.79, 0.21, 10.1, 10.5, 10.7], "bonds_at_the_saddle": "F–C 1.41 Å", "log10_prefactor": 12.4}, {"step": "CCCHCCF2* → CCCHCCF* + F*", "times": "1/2", "rev-vdW-DF2": [-1.9, 0.27, 10.0, 10.5, 10.8], "r²SCAN+rVV10": [-1.97, 0.33, 9.4, 10.0, 10.4], "optB88-vdW": [-2.08, 0.25, 10.3, 10.7, 11.0], "RPBE": [-2.2, 0.32, 9.6, 10.1, 10.5], "bonds_at_the_saddle": "C–F 1.62 Å", "log10_prefactor": 12.9}, {"step": "CCCHCCF* → CCCHCC* + F*", "times": "1/2", "rev-vdW-DF2": [-1.38, 0.4, 9.0, 9.6, 10.1], "r²SCAN+rVV10": [-1.46, 0.5, 8.0, 8.8, 9.4], "optB88-vdW": [-1.45, 0.41, 8.8, 9.6, 10.1], "RPBE": [-1.42, 0.46, 8.3, 9.1, 9.7], "bonds_at_the_saddle": "C–F 1.57 Å", "log10_prefactor": 13.2}, {"step": "CCCHCC* → CHCC* + C2*", "times": "3/2", "rev-vdW-DF2": [0.0, 0.74, 4.8, 6.0, 7.0], "r²SCAN+rVV10": [0.17, 0.77, 4.4, 5.7, 6.7], "optB88-vdW": [-0.15, 0.67, 5.5, 6.6, 7.4], "RPBE": [0.15, 1.02, 1.8, 3.6, 4.9], "bonds_at_the_saddle": "C–C 2.37 Å", "log10_prefactor": 12.5}, {"step": "CHCC* → CCC* + H*", "times": "3/2", "rev-vdW-DF2": [0.94, 1.96, -5.8, -2.4, -0.1], "r²SCAN+rVV10": [1.07, 2.03, -6.6, -3.1, -0.6], "optB88-vdW": [0.85, 2.05, -6.7, -3.2, -0.7], "RPBE": [0.96, 2.07, -6.9, -3.4, -0.8], "bonds_at_the_saddle": "C–H 1.67 Å", "log10_prefactor": 14.8}, {"step": "CF3CCHC(CF3)O* + H* → CF3CHCHC(CF3)O*", "times": "3/2", "rev-vdW-DF2": [-0.71, 0.73, 5.5, 6.8, 7.7], "r²SCAN+rVV10": [-0.77, 0.75, 5.3, 6.6, 7.6], "optB88-vdW": [-0.64, 0.83, 4.4, 5.9, 7.0], "RPBE": [-0.64, 0.83, 4.5, 5.9, 7.0], "bonds_at_the_saddle": "C–H 1.50 Å", "log10_prefactor": 13.2}, {"step": "CF3CHCHC(CF3)O* → CF3CHCHC(CF3)O(g)", "times": "3/2", "rev-vdW-DF2": [3.29, 3.29, -14.9, -8.8, -4.6], "r²SCAN+rVV10": [3.5, 3.5, -17.1, -10.7, -6.2], "optB88-vdW": [3.53, 3.53, -17.5, -11.0, -6.4], "RPBE": [1.81, 1.81, 0.8, 4.1, 6.4], "log10_prefactor": 20.1}, {"step": "CCC* + C2* → CCCCC*", "times": "3/2", "rev-vdW-DF2": [-0.47, 1.02, 2.4, 4.3, 5.7], "r²SCAN+rVV10": [-0.62, 0.98, 2.9, 4.7, 6.0], "optB88-vdW": [-0.29, 1.1, 1.6, 3.7, 5.1], "RPBE": [-0.56, 1.1, 1.6, 3.6, 5.1], "bonds_at_the_saddle": "C–C 2.26 Å", "log10_prefactor": 13.3}, {"step": "Cu* → Cu(s)", "reaction_energy_eV": {"rev-vdW-DF2": -0.4, "r²SCAN+rVV10": -0.4, "RPBE": -0.32}}, {"step": "9/14 CuAl2(s) → 1/14 Cu9Al4(s) + Al*", "times": "4/9", "reaction_energy_eV": {"rev-vdW-DF2": 0.19, "r²SCAN+rVV10": 0.25, "optB88-vdW": 0.14, "RPBE": 0.15}}, {"step": "3 Cu(s) + Al* → Cu3Al(s)", "times": "1/3", "reaction_energy_eV": {"rev-vdW-DF2": -0.82, "r²SCAN+rVV10": -0.97, "optB88-vdW": -0.73, "RPBE": -0.79}}, {"step": "3 Cu3Al(s) + Al* → Cu9Al4(s)", "times": "1/9", "reaction_energy_eV": {"rev-vdW-DF2": -0.55, "r²SCAN+rVV10": -0.71, "optB88-vdW": -0.48, "RPBE": -0.52}}]}, {"dose": "Al(C2H5)3", "sum": "1/7 Cu9Al4(s) + 2 Al(C2H5)3(g) + 3/2 CCCCC* + 3 F* + 5/2 O* → 9/7 CuAl2(s) + CCCHCC* + 6 C2H4(g) + 5/2 CO(g) + H2(g) + 3 HF(g)", "steps": [{"step": "Al(C2H5)3(g) → Al(C2H5)3*", "times": "2", "rev-vdW-DF2": [-1.23, 0.0, 4.9, 4.8, 4.8], "r²SCAN+rVV10": [-1.34, 0.0, 4.9, 4.8, 4.8], "optB88-vdW": [-1.29, 0.0, 4.9, 4.8, 4.8], "RPBE": [-0.02, 0.0, -0.5, -0.4, -0.2]}, {"step": "Al(C2H5)3* → Al(C2H5)2* + C2H5*", "times": "2", "rev-vdW-DF2": [-0.16, 0.15, 9.9, 10.2, 10.4], "r²SCAN+rVV10": [-0.18, 0.05, 10.9, 11.1, 11.1], "optB88-vdW": [-0.1, 0.23, 9.1, 9.5, 9.8], "RPBE": [-0.29, 0.27, 8.6, 9.1, 9.5], "bonds_at_the_saddle": "Al–C 2.55 Å", "log10_prefactor": 11.5}, {"step": "Al(C2H5)2* → Al(C2H5)* + C2H5*", "times": "2", "rev-vdW-DF2": [-0.19, 0.08, 11.5, 11.7, 11.8], "r²SCAN+rVV10": [-0.1, 0.15, 10.9, 11.2, 11.4], "optB88-vdW": [-0.22, 0.06, 11.9, 12.0, 12.0], "RPBE": [-0.38, 0.04, 12.1, 12.2, 12.2], "bonds_at_the_saddle": "Al–C 2.77 Å", "log10_prefactor": 12.5}, {"step": "CCCCC* → CCC* + C2*", "times": "3/2", "rev-vdW-DF2": [0.47, 1.49, -3.0, -0.3, 1.6], "r²SCAN+rVV10": [0.62, 1.59, -4.1, -1.2, 0.8], "optB88-vdW": [0.29, 1.39, -1.9, 0.6, 2.4], "RPBE": [0.56, 1.66, -4.8, -1.8, 0.3], "bonds_at_the_saddle": "C–C 2.26 Å", "log10_prefactor": 12.8}, {"step": "Al(C2H5)* → Al* + C2H5*", "times": "2", "rev-vdW-DF2": [-0.21, 0.32, 8.9, 9.4, 9.8], "r²SCAN+rVV10": [-0.08, 0.43, 7.7, 8.4, 9.0], "optB88-vdW": [-0.26, 0.31, 8.9, 9.4, 9.8], "RPBE": [-0.16, 0.45, 7.5, 8.2, 8.8], "bonds_at_the_saddle": "Al–C 2.39 Å", "log10_prefactor": 12.2}, {"step": "C2H5* → C2H4* + H*", "times": "6", "rev-vdW-DF2": [0.22, 1.27, 0.6, 2.7, 4.2], "r²SCAN+rVV10": [0.1, 1.38, -0.6, 1.8, 3.4], "optB88-vdW": [0.17, 1.26, 0.6, 2.8, 4.3], "RPBE": [0.35, 1.34, -0.2, 2.1, 3.7], "bonds_at_the_saddle": "C–H 1.98 Å", "log10_prefactor": 13.9}, {"step": "C2H4* → C2H4(g)", "times": "6", "rev-vdW-DF2": [1.19, 1.19, 4.5, 6.7, 8.1], "r²SCAN+rVV10": [1.44, 1.44, 1.8, 4.4, 6.2], "optB88-vdW": [1.24, 1.24, 4.0, 6.2, 7.7], "RPBE": [0.69, 0.69, 9.8, 11.0, 11.8], "log10_prefactor": 17.1}, {"step": "CCC* → C2* + C*", "times": "3/2", "rev-vdW-DF2": [0.06, 1.35, -0.6, 1.8, 3.5], "r²SCAN+rVV10": [0.17, 1.43, -1.4, 1.2, 3.0], "optB88-vdW": [0.09, 1.43, -1.4, 1.2, 3.0], "RPBE": [0.15, 1.42, -1.3, 1.3, 3.0], "bonds_at_the_saddle": "C–C 1.97 Å", "log10_prefactor": 13.7}, {"step": "2/19 Cu9Al4(s) + Al* → 9/19 Cu2Al3(s)", "times": "19/14", "reaction_energy_eV": {"rev-vdW-DF2": -0.17, "r²SCAN+rVV10": -0.29, "optB88-vdW": -0.15, "RPBE": -0.12}}, {"step": "Cu2Al3(s) + Al* → 2 CuAl2(s)", "times": "9/14", "reaction_energy_eV": {"rev-vdW-DF2": -0.22, "r²SCAN+rVV10": -0.17, "optB88-vdW": -0.11, "RPBE": -0.2}}, {"step": "C2* + H* → CHC*", "rev-vdW-DF2": [-0.29, 0.58, 7.1, 8.2, 8.9], "r²SCAN+rVV10": [0.48, 8.1, 9.0, 9.7], "optB88-vdW": [-0.25, 0.53, 7.6, 8.6, 9.3], "RPBE": [-0.44, 0.5, 7.9, 8.8, 9.5], "bonds_at_the_saddle": "C–H 1.76 Å", "log10_prefactor": 13.3}, {"step": "CHC* → CH* + C*", "rev-vdW-DF2": [-0.58, 0.93, 3.5, 5.2, 6.4], "r²SCAN+rVV10": [-0.64, 0.9, 3.9, 5.5, 6.7], "optB88-vdW": [-0.64, 0.95, 3.3, 5.0, 6.2], "RPBE": [-0.66, 0.93, 3.5, 5.2, 6.4], "bonds_at_the_saddle": "C–C 2.09 Å", "log10_prefactor": 13.4}, {"step": "C2* + CH* → CHCC*", "rev-vdW-DF2": [0.11, 1.4, -1.7, 0.9, 2.8], "r²SCAN+rVV10": [0.08, 1.34, -1.1, 1.4, 3.2], "optB88-vdW": [0.11, 1.47, -2.4, 0.3, 2.2], "RPBE": [-0.03, 1.47, -2.4, 0.3, 2.2], "bonds_at_the_saddle": "C–C 2.05 Å", "log10_prefactor": 13.2}, {"step": "CHCC* + C2* → CCCHCC*", "rev-vdW-DF2": [0.0, 0.73, 5.2, 6.6, 7.5], "r²SCAN+rVV10": [-0.17, 0.61, 6.5, 7.7, 8.5], "optB88-vdW": [0.15, 0.82, 4.2, 5.8, 6.9], "RPBE": [-0.15, 0.87, 3.7, 5.3, 6.5], "bonds_at_the_saddle": "C–C 2.37 Å", "log10_prefactor": 13.0}, {"step": "C* + O* → CO*", "times": "5/2", "rev-vdW-DF2": [2.1, 2.48, -13.2, -8.5, -5.3], "r²SCAN+rVV10": [2.29, 2.44, -12.7, -8.1, -5.0], "optB88-vdW": [2.22, 2.59, -14.3, -9.5, -6.1], "RPBE": [2.15, 2.65, -14.9, -10.0, -6.5], "bonds_at_the_saddle": "C–O 1.87 Å", "log10_prefactor": 13.3}, {"step": "CO* → CO(g)", "times": "5/2", "rev-vdW-DF2": [0.82, 0.82, 8.5, 10.0, 10.9], "r²SCAN+rVV10": [0.8, 0.8, 8.7, 10.1, 11.1], "optB88-vdW": [0.87, 0.87, 7.9, 9.5, 10.5], "RPBE": [0.22, 0.22, 13.0, 13.1, 13.1], "log10_prefactor": 17.1}, {"step": "F* + H* → HF*", "times": "3", "rev-vdW-DF2": [1.64, 1.66, -4.9, -1.6, 0.7], "r²SCAN+rVV10": [1.6, 1.64, -4.7, -1.5, 0.8], "optB88-vdW": [1.82, 1.84, -6.8, -3.2, -0.7], "RPBE": [1.59, 1.6, -4.2, -1.1, 1.1], "bonds_at_the_saddle": "F–H 0.95 Å", "log10_prefactor": 13.0}, {"step": "HF* → HF(g)", "times": "3", "rev-vdW-DF2": [0.2, 0.2, 12.2, 12.5, 12.7], "r²SCAN+rVV10": [0.25, 0.25, 11.6, 12.0, 12.3], "optB88-vdW": [0.2, 0.2, 12.2, 12.5, 12.7], "RPBE": [0.0, 0.0, 13.0, 13.1, 13.1], "log10_prefactor": 14.3}, {"step": "2 H* → H2*", "rev-vdW-DF2": [0.13, 0.76, 5.3, 6.6, 7.6], "r²SCAN+rVV10": [0.1, 0.66, 6.5, 7.6, 8.4], "optB88-vdW": [0.22, 0.9, 3.9, 5.5, 6.6], "RPBE": [0.07, 0.81, 4.8, 6.2, 7.2], "bonds_at_the_saddle": "H–H 1.10 Å", "log10_prefactor": 13.3}, {"step": "H2* → H2(g)", "rev-vdW-DF2": [0.05, 0.05, 11.3, 11.2, 11.2], "r²SCAN+rVV10": [0.05, 0.05, 11.3, 11.3, 11.2], "optB88-vdW": [0.06, 0.06, 11.2, 11.1, 11.1], "RPBE": [-0.01, 0.0, 12.0, 11.8, 11.6], "log10_prefactor": 11.7}]}]}, "competing_reactions": {"fastest_steps_of_each_reactant_and_ligand": {"Cu(hfac)2*": [{"step": "Cu(hfac)2* → Cu(hfac)* + hfac*, with no saddle by assumption", "values": "as above"}, {"step": "Cu(hfac)2* → Cu(hfac)* + hfac*", "rev-vdW-DF2": [-1.25, 8.5, 9.1, 9.6], "r²SCAN+rVV10": [-0.97, 0.54, 6.5, 7.5, 8.2], "optB88-vdW": [-1.3, 0.29, 9.2, 9.7, 10.1], "RPBE": [-1.08, 0.29, 9.2, 9.7, 10.1], "bonds_at_the_saddle": "Cu–O 2.83 Å", "log10_prefactor": 12.2}, {"step": "Cu(hfac)2* + H* → Cu(hfac)* + Hhfac*", "rev-vdW-DF2": [-0.64, 1.21, 0.0, 2.2, 3.8], "r²SCAN+rVV10": [-0.55, 1.15, 0.6, 2.7, 4.2], "optB88-vdW": [-0.54, 1.36, -1.6, 0.8, 2.6], "RPBE": [-0.51, 1.25, -0.4, 1.8, 3.4], "bonds_at_the_saddle": "Cu–O 2.63 Å, O–H 1.22 Å", "log10_prefactor": 12.8}, {"step": "Cu(hfac)2* → Cu(hfac)2(g)", "rev-vdW-DF2": [6.16, 6.16, -45.8, -34.4, -26.3], "r²SCAN+rVV10": [6.5, 6.5, -49.5, -37.4, -28.9], "optB88-vdW": [6.59, 6.59, -50.5, -38.2, -29.6], "RPBE": [3.28, 3.28, -15.1, -9.0, -4.8], "log10_prefactor": 19.8}], "Al(C2H5)3*": [{"step": "Al(C2H5)3* → Al(C2H5)2* + C2H5*", "values": "as above"}, {"step": "Al(C2H5)3* → Al(C2H5)3(g)", "rev-vdW-DF2": [1.23, 1.23, 5.5, 7.7, 9.1], "r²SCAN+rVV10": [1.34, 1.34, 4.3, 6.7, 8.3], "optB88-vdW": [1.29, 1.29, 4.8, 7.1, 8.6], "RPBE": [0.02, 0.02, 13.0, 13.1, 13.1], "log10_prefactor": 18.4}], "hfac*": [{"step": "hfac* → CF3CCHC(CF3)O* + O*", "values": "as above"}, {"step": "hfac* → CF2C(O)CHC(CF3)O* + F*", "rev-vdW-DF2": [-1.74, 0.4, 9.0, 9.8, 10.4], "r²SCAN+rVV10": [-1.78, 0.28, 10.4, 10.9, 11.3], "optB88-vdW": [-1.8, 0.46, 8.4, 9.3, 10.0], "RPBE": [-1.77, 0.38, 9.3, 10.0, 10.6], "bonds_at_the_saddle": "C–F 1.66 Å", "log10_prefactor": 13.3}, {"step": "hfac* → CF3C(O)CC(CF3)O* + H*", "rev-vdW-DF2": [0.95, 2.13, -8.1, -4.3, -1.7], "r²SCAN+rVV10": [0.96, 2.1, -7.8, -4.1, -1.5], "optB88-vdW": [0.93, 2.2, -8.9, -5.0, -2.3], "RPBE": [0.8, 2.04, -7.2, -3.6, -1.1], "bonds_at_the_saddle": "C–H 1.75 Å", "log10_prefactor": 14.4}], "C2H5*": [{"step": "C2H5* → C2H4* + H*", "values": "as above"}, {"step": "C2H5* → CH3CH* + H*", "rev-vdW-DF2": [0.09, 1.47, -1.5, 1.0, 2.8], "r²SCAN+rVV10": [-0.01, 1.41, -0.8, 1.5, 3.2], "optB88-vdW": [0.05, 1.52, -2.0, 0.5, 2.4], "RPBE": [0.2, 1.64, -3.3, -0.5, 1.5], "bonds_at_the_saddle": "C–H 1.75 Å", "log10_prefactor": 13.9}, {"step": "C2H5* → CH2* + CH3*", "rev-vdW-DF2": [-0.41, 1.72, -4.3, -1.3, 0.9], "r²SCAN+rVV10": [-0.6, 1.64, -3.5, -0.6, 1.4], "optB88-vdW": [-0.46, 1.75, -4.6, -1.5, 0.7], "RPBE": [-0.37, 1.87, -6.0, -2.6, -0.3], "bonds_at_the_saddle": "C–C 2.18 Å", "log10_prefactor": 13.8}]}, "the_precursor_alone": {"about": "One dose and purge of the precursor on the clean face at 400 °C, in rev-vdW-DF2's simulation.", "gases_given_off_less_taken_up_per_nm2": {"Cu(hfac)2(g)": -1.6, "CF2CCHCCF(g)": 0.08, "H2(g)": 0.0071}, "left_on_each_nm2": {"F*": 7.8, "O*": 2.7, "Al(hfac)*": 2.0, "Al*": 1.6, "CCCHCC*": 1.2, "Cu*": 0.079}, "one_of_its_routes": "3 CuAl2(s) + Cu(hfac)2(g) → 4 CuAl(s) + 2 Al(hfac)*", "steps": [{"step": "Cu(hfac)2(g) → Cu(hfac)2*", "values": "as above"}, {"step": "Cu(hfac)2* → Cu(hfac)* + hfac*, with no saddle by assumption", "values": "as above"}, {"step": "Cu(hfac)* → Cu* + hfac*", "values": "as above"}, {"step": "Cu* → Cu(s)", "values": "as above"}, {"step": "CuAl2(s) → CuAl(s) + Al*", "times": "3", "reaction_energy_eV": {"rev-vdW-DF2": 0.12, "r²SCAN+rVV10": 0.16, "optB88-vdW": 0.06, "RPBE": 0.08}}, {"step": "Al* + hfac* → Al(hfac)*", "times": "2", "rev-vdW-DF2": [0.67, 0.75, 4.9, 6.4, 7.5], "r²SCAN+rVV10": [0.45, 0.75, 4.9, 6.4, 7.5], "optB88-vdW": [0.78, 0.83, 4.1, 5.7, 6.9], "RPBE": [0.7, 0.77, 4.8, 6.3, 7.3], "bonds_at_the_saddle": "Al–O 2.70 Å", "log10_prefactor": 13.0}, {"step": "Cu(s) + Al* → CuAl(s)", "reaction_energy_eV": {"rev-vdW-DF2": -0.51, "r²SCAN+rVV10": -0.64, "optB88-vdW": -0.46, "RPBE": -0.46}}]}, "by_thermodynamics": {"about": "Each reactant's most favourable overall reaction by itself or with the film, whatever its rate, among the calculated solids and this network's gases, by rev-vdW-DF2's free energy at 300 °C.", "Cu(hfac)2": {"reaction": "21 CuAl2(s) + Cu(hfac)2(g) → 4/3 Al2O3(s) + 10/3 Al4C3(s) + 4 AlF3(s) + 22 CuAl(s) + H2(g)", "electronic energy, and free energy at 200, 300 and 400 °C with each gas at 1 bar, in eV": {"rev-vdW-DF2": [-52.07, -50.04, -49.5, -48.96], "r²SCAN+rVV10": [-57.48, -55.45, -54.91, -54.37], "optB88-vdW": [-56.62, -54.59, -54.05, -53.5], "RPBE": [-42.8, -40.77, -40.23, -39.68]}, "agreement": "The functionals agree on the sign at 300 °C, where they differ by up to 14.68 eV, or 30% of its mean size."}, "Al(C2H5)3": {"reaction": "7 CuAl2(s) + Al(C2H5)3(g) → 2 Al4C3(s) + 7 CuAl(s) + 15/2 H2(g)", "electronic energy, and free energy at 200, 300 and 400 °C with each gas at 1 bar, in eV": {"rev-vdW-DF2": [-0.59, -4.89, -5.46, -6.04], "r²SCAN+rVV10": [-1.11, -5.41, -5.98, -6.56], "optB88-vdW": [-1.54, -5.85, -6.41, -7.0], "RPBE": [1.91, -2.39, -2.96, -3.54]}, "agreement": "The functionals agree on the sign at 300 °C, where they differ by up to 3.45 eV, or 66% of its mean size."}}, "decomposition_in_the_gas": {"method": "Single points in Gaussian bases in our DFT code, on PBE0-D3(BJ) structures, for the single steps that a search with the learned potential OrbMol-v2 found likeliest. Saddles have transition-state theory's rates, and bonds that break without one a ceiling, from rejoining at every collision. The rates are for 10 Pa of the vapour in 100 Pa of N2, and are forward ones alone, so less is lost where the products rejoin. Surfaces, chains and routes of several steps aren't counted, and can be far faster. Against 5 measured rates of silanes' and aluminium alkyls' eliminations at high pressure, the rates were off by a mean factor of 18.1 in ωB97M-V, 19.8 in PBE0-D3(BJ) and 86.0 in r²SCAN-D4. As free-energy barriers, in ωB97M-V, 8 differences between them of over 0.2 eV (0.68 on average) were 29% off, and 100% had the right sign. So ωB97M-V missed our pass mark (tenfold, with differences under 50% off and 85% right in sign). No transition metal's rate was checked, nor the slowing at low pressure. These rates aren't in the simulation.", "Cu(hfac)2": {"fastest_at_400_°C": "Cu(hfac)2 → Cu(hfac) + hfac", "log10 of a ceiling on the calculated channels' forward rate per second at 200, 300 and 400 °C": {"ωB97M-V": [-12.0, -6.1, -2.0], "PBE0-D3(BJ)": [-12.3, -6.5, -2.4], "r²SCAN-D4": [-9.9, -5.6, -2.3], "ωB97M(2)": [-8.6, -3.4, 0.3]}}, "Al(C2H5)3": {"fastest_at_400_°C": "Al(C2H5)3 → AlH(C2H5)2 + C2H4", "log10 of the calculated channels' forward rate per second at 200, 300 and 400 °C": {"ωB97M-V": [-1.5, 1.0, 2.8], "PBE0-D3(BJ)": [-0.8, 1.6, 3.3], "r²SCAN-D4": [0.5, 2.6, 4.2], "ωB97M(2)": [-2.0, 0.6, 2.4], "CCSD(T)": [-1.8, 0.8, 2.6]}}}}, "simulated_growth": {"about": "Simulated every 25 °C. Growth is the metal's atoms a nm² in the last cycle, and counts from 0.15. It's unlimited, as in chemical vapour deposition, if it's over 30 or if a dose of the precursor by itself still deposits over a quarter as much after 200 to 1,900 s of it, on the shared steps, which lack any traps or routes that this cycle's add. That deposit may then still be changing, by tenfold or more. What one reactant deposits otherwise is named at about that share, and etching is a net loss of the metal. Such rates assume an endless supply of gas. Self-limited growth needn't be saturated, since the cycle may clear the residues that stop a reactant by itself. A window is where growth is self-limited, the metal's share of the deposit is within 9 at.% of the film's, the precursor doesn't go on depositing with its residues, and no foreign solid is named. One is named only if it's favoured at the end of every dose (in unlimited growth, of the precursor's), among the elements and the incomplete set of compounds, nearly all binary, that were calculated. The face also has to hold over one atom a nm² of each of its foreign elements, even if only in whole ligands, so a solid may be favoured within a window too. Of several, the one that gains most for each of its atoms is named, though another may be more stable. Where the cycles swing, and no solid passes that test in all of them, one that passes it in over half of them is named. All four functionals put every checked deposition from a halide, a carbonyl or RuO4 too far uphill, by about half of its enthalpy's mean size, so a lack of growth, or etching, may be false even where they agree.", "doubt": "As the precursor lands, a ligand already lets go of much of its hold on the metal, so its binding includes that, and its first barriers aren't those of the whole molecule. Whether a search finds such a form is partly chance, and can make similar precursors' binding differ by over 2 eV. The precursor's carbon has no sink in the model's main runs, so any that stays shuts the face, and limits the growth by assumption. A lack of deposition by the precursor alone, or a window's upper end, is therefore no sign that it's stable. In the other limit, if its carbon can also become graphite with no barrier, which may be too easy, the precursor alone still stops up to 650 °C in rev-vdW-DF2. Other residues, or fragments that don't reach bare C, can still shut the face, so that is no sign of stability either. Near or below the simulated amounts of F*, DFT's layers rebuild the face or react, so their saturation is unsure, and a real face may go on reacting.", "rev-vdW-DF2": {"°C": [100, 150, 200, 250, 300, 350, 400], "Cu in a cycle": [0, 0, 0, 0, 0, 0, 0], "Al in a cycle": [0, 0, 0, 0, 0, 0, 0], "Cu from the precursor alone, with no sink for its carbon": [0, 0, 0, 0, 0, 0, 0], "Cu from the precursor alone, if its residues can form solids, and its carbon graphite, with no barrier": [0, 0, 0, 0, 0, 0, 0], "atoms from Al(C2H5)3 alone, in one dose after a long exposure of the clean face": [0.046, 0.023, 0.061, 3.5, 17, 90, 500], "still_changing_in_the_last_cycle": "425 and 625 °C", "where_the_layer_swings_from_cycle_to_cycle_so_that_the_last_ones'_mean_is_given": "500 to 600 °C", "C left in broken ligands by its first dose": [7.4, 5.6, 5.5, 5.5, 5.6, 5.9, 6.3], "at_400_°C_where_the_cycles_give_no_growth": {"left_on_each_nm2": {"F*": 7.4, "O*": 2.7, "Al*": 2.2, "Al(hfac)*": 1.9}, "most_limiting_step": "The face is still slowly filling with C, of which the doses remove less than they bring."}}, "r²SCAN+rVV10": {"outcomes": {"50 to 250 °C": "no growth of CuAl2, with solid Al2O3 favoured", "275 to 300 °C": "no growth of CuAl2, with solid C favoured", "325 to 650 °C": "no growth of CuAl2, with solid C favoured; the co-reactant by itself, from the clean face, goes on depositing its own metal"}, "°C": [100, 150, 200, 250, 300, 350, 400], "Cu in a cycle": [0, 0, 0, 0, 0, 0, 0], "Al in a cycle": [0, 0, 0, 0, 0, 0, 0], "Cu from the precursor alone, with no sink for its carbon": [0, 0, 0, 0, 0, 0, 0], "Cu from the precursor alone, if its residues can form solids, and its carbon graphite, with no barrier": [0, 0, 0, 0, 0, 0, 0], "atoms from Al(C2H5)3 alone, in one dose after a long exposure of the clean face": [0, 0, 0, 0.018, 0.058, 0.89, 10], "still_changing_in_the_last_cycle": "475 to 550 and 625 to 650 °C", "C left in broken ligands by its first dose": [5.6, 5.3, 5.5, 5.6, 5.8, 6.2, 6.4], "at_400_°C_where_the_cycles_give_no_growth": {"left_on_each_nm2": {"F*": 7.7, "O*": 2.6, "Al(hfac)*": 2.0, "Al*": 1.9}}}, "optB88-vdW": {"°C": [100, 150, 200, 250, 300, 350, 400], "Cu in a cycle": [0, 0, 0, 0, 0, 0, 0], "Al in a cycle": [0, 0, 0, 0, 0, 0, 0], "Cu from the precursor alone, with no sink for its carbon": [0, 0, 0, 0, 0, 0, 0], "Cu from the precursor alone, if its residues can form solids, and its carbon graphite, with no barrier": [0, 0, 0, 0, 0, 0, 0], "atoms from Al(C2H5)3 alone, in one dose after a long exposure of the clean face": [0.062, 0.29, 0.03, 6.7, 21, 83, 430], "where_the_layer_swings_from_cycle_to_cycle_so_that_the_last_ones'_mean_is_given": "475 to 650 °C", "C left in broken ligands by its first dose": [6.2, 5.4, 5.5, 5.6, 5.8, 6.2, 6.4], "at_400_°C_where_the_cycles_give_no_growth": {"left_on_each_nm2": {"F*": 7.8, "O*": 2.6, "Al*": 2.4, "Al(hfac)*": 1.9}, "most_limiting_step": "None was confirmed. Making hfac* → CF3CCHC(CF3)O* + O* ten times faster both ways raises the growth a few cycles later from 1.9e-06 to 3.6e-06, the most of 3 tried that pile up no residue, but that gain fades. Over the last 20 of 200 more cycles the mean growth is 7.2e-07 with that haste, and 5.9e-07 without. No other step was followed so long."}}, "RPBE": {"outcomes": {"50 to 250 °C": "no growth of CuAl2, with solid Al2O3 favoured", "275 to 650 °C": "no growth of CuAl2, with solid C favoured"}, "°C": [100, 150, 200, 250, 300, 350, 400], "Cu in a cycle": [0, 0, 0, 0, 0, 0, 0], "Al in a cycle": [0, 0, 0, 0, 0, 0, 0], "Cu from the precursor alone, with no sink for its carbon": [0, 0, 0, 0, 0, 0, 0], "Cu from the precursor alone, if its residues can form solids, and its carbon graphite, with no barrier": [0, 0, 0, 0, 0, 0, 0], "still_changing_in_the_last_cycle": "600 and 650 °C", "C left in broken ligands by its first dose": [7.3, 5.4, 4.9, 4.9, 5.0, 5.4, 5.8], "at_400_°C_where_the_cycles_give_no_growth": {"left_on_each_nm2": {"F*": 6.4, "Al*": 4.7, "O*": 2.4, "CCCCC*": 1.2}, "most_limiting_step": "The face is still slowly filling with C and O, of which the doses remove less than they bring."}}, "rev-vdW-DF2, if every adsorbate crowds every other": {"50 to 225 °C": "no growth of CuAl2, with solid Al2O3 favoured", "250 °C": "no growth of CuAl2, with solid C favoured", "275 to 650 °C": "no growth of CuAl2, with solid C favoured; the co-reactant by itself, from the clean face, goes on depositing its own metal"}}, "one_simulated_cycle": {"about": "Cycle 100 of rev-vdW-DF2's simulation at 400 °C, on each nm². Only the largest amounts are given.", "doses": [{"dose": "Cu(hfac)2", "gases_given_off_less_taken_up": {}, "left_after_its_purge": {"F*": 7.4, "O*": 2.7, "Al*": 2.2, "Al(hfac)*": 1.9, "CCCCC*": 1.2, "Cu*": 0.054}, "change_in_solids": {}}, {"dose": "Al(C2H5)3", "gases_given_off_less_taken_up": {}, "left_after_its_purge": {"F*": 7.4, "O*": 2.7, "Al*": 2.2, "Al(hfac)*": 1.9, "CCCCC*": 1.2, "Cu*": 0.054}, "change_in_solids": {}}]}, "simulated_window_up_to_400_°C": {"rev-vdW-DF2": "none", "r²SCAN+rVV10": "none", "optB88-vdW": "none", "RPBE": "none", "agreement": "No functional has one.", "rev-vdW-DF2, if every adsorbate crowds every other": "none"}}